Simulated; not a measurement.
{"formula": "Ba2CaAg", "space_group": "P4mm", "property": "plasma frequency and Fermi velocity", "method": {"name": "r²SCAN", "program": "The DFT code and BoltzTraP2 26.3.1", "known_error": "In our tests on 28 metals, its plasma frequencies missed the measured ones by 13% in the median and were mostly too high, most of all in the magnets Fe and FeSn, at 1.7 and 2.6 times the measured."}, "notes": ["BoltzTraP2 interpolated the bands from 126 irreducible k-points. The sums over the Fermi surface are at 300 K, without spin–orbit coupling. The plasma frequency is Drude's, unscreened. All electrons are taken to have one mean free path λ, which isn't calculated. Correlations that make electrons heavier are left out."], "caution": "The crystal's structure or ground state is in some doubt; see the notes after the results.", "structure": {"cell": {"a": 4.011, "c": 10.73}, "sites": [["Ba", "1a", 0, 0, 0], ["Ba", "1b", 0.5, 0.5, 0.3527], ["Ca", "1a", 0, 0, 0.6578], ["Ag", "1b", 0.5, 0.5, 0.7996]], "relaxed_in": "r²SCAN", "starting_structure": "a calculated one from the Alexandria database"}, "values": {"plasma_frequency_eV": 2.35, "rms_fermi_velocity_1e5_m_per_s": 4.35, "resistivity_times_mean_free_path_1e-16_ohm_m2": 41.1, "lowest_plasma_frequency_eV": 1.45, "highest_plasma_frequency_eV": 2.69, "resistivity_times_mean_free_path_along_best_axis_1e-16_ohm_m2": 31.4, "resistivity_times_mean_free_path_along_worst_axis_1e-16_ohm_m2": 107}, "ground_state": {"method": "r²SCAN", "program": "dft", "energy_above_hull_meV_per_atom": 38, "magnetic_order": "none"}, "notes_on_the_results": {"notes": ["The plasma frequency is 2.69 eV in the ab plane and 1.45 along c, with a root mean square of 2.35. On their own k-mesh, these sums have 0.48 states per eV and atom at the Fermi level.", "The resistivity times λ is 31.4 × 10⁻¹⁶ Ω m² in the ab plane and 107 along c, with a harmonic mean of 41.1.", "The remaining notes are on the crystal's structure and ground state.", "No moments are counted, by the atomic spheres and the net moment, but the run that gives the ground state's energy is spin-polarised, which the real crystal may not be. Its spin density's absolute value adds up to 0.35 μB per atom. Other results here may be for a state without spin."]}, "run_times": {"this_property": ["r²SCAN single point with band energies, 4 runs (4 atoms): from 18 s (256 k-points, bands at 50 k-points) to 30 s (1,296 k-points, bands at 126 k-points) on 4 vCPUs (Intel Xeon), summing to 87 s.", "r²SCAN single point with band energies, 3 runs (4 atoms, 1,296 k-points, spin-polarised): from 16 s (bands at 126 k-points) to 58 s (bands at 50 k-points) on 16 vCPUs, summing to 95 s.", "BoltzTraP2, band interpolation and Boltzmann transport, 2 runs (4 atoms, 9 bands): 3 s (50 irreducible k-points) and 4 s (126 irreducible k-points) on 4 vCPUs (AMD EPYC).", "Together these used 32 vCPU-minutes."]}}